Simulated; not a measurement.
{"formula": "Mg3Al14O24", "space_group": "Cm", "property": "spin–orbit splittings at the band edges", "method": {"name": "r²SCAN with spin–orbit coupling", "program": "dft", "known_error": "In our tests on 11 semiconductors with no atom heavier than tellurium, r²SCAN's split-off energies were typically 5% under the measured ones (in Carrier and Wei, arXiv:cond-mat/0403409), while its gaps are usually too narrow, and its spin splittings have had only one test against measurement (Sakano et al., arXiv:1205.3005)."}, "notes": ["The bands, and so the gap, were made self-consistent with spin–orbit coupling, with no atom moved.", "Coordinates of k are in the reciprocal axes of the conventional cell.", "The remaining notes are on the crystal's structure and ground state.", "The gap in r²SCAN is typically 20 to 30% too narrow, by our tests."], "values": {"r²SCAN_gap_without_the_coupling_eV": 5.41, "r²SCAN_gap_with_the_coupling_eV": 5.41, "valence_top_at": "near k = (0.02, 0.48, −0.5)", "conduction_bottom_at": "Γ", "valence_spin_splitting_meV": 0, "conduction_spin_splitting_meV": 0, "conduction_spin_splitting_coefficient_α_eV_Å": "under 0.05"}, "structure": {"cell": {"a": 18.573, "b": 5.679, "c": 8.018, "beta": 114.62}, "sites": [["Mg", "2a", 0, 0, 0], ["Mg", "2a", 0.1724, 0, 0.4174], ["Mg", "2a", 0.5066, 0, 0.7549], ["Al", "2a", 0.0912, 0, 0.7106], ["Al", "2a", 0.3333, 0, 0.3383], ["Al", "2a", 0.4167, 0, 0.0467], ["Al", "2a", 0.588, 0, 0.2075], ["Al", "2a", 0.668, 0, 0.6719], ["Al", "2a", 0.752, 0, 0.3736], ["Al", "2a", 0.8395, 0, 0.0851], ["Al", "2a", 0.9195, 0, 0.5448], ["Al", "4b", 0.0039, 0.2481, 0.3804], ["Al", "4b", 0.1731, 0.2453, 0.0374], ["Al", "4b", 0.3337, 0.2419, 0.723], ["O", "2a", 0.0772, 0, 0.4618], ["O", "2a", 0.0963, 0, 0.9531], ["O", "2a", 0.2467, 0, 0.1357], ["O", "2a", 0.2668, 0, 0.6332], ["O", "2a", 0.4134, 0, 0.8077], ["O", "2a", 0.4235, 0, 0.299], ["O", "2a", 0.5816, 0, 0.4525], ["O", "2a", 0.5979, 0, 0.9872], ["O", "2a", 0.7517, 0, 0.1264], ["O", "2a", 0.7556, 0, 0.6236], ["O", "2a", 0.9064, 0, 0.7604], ["O", "2a", 0.9242, 0, 0.3048], ["O", "4b", 0.0005, 0.2215, 0.6081], ["O", "4b", 0.0051, 0.2799, 0.1509], ["O", "4b", 0.1614, 0.2519, 0.7936], ["O", "4b", 0.171, 0.2807, 0.2789], ["O", "4b", 0.3358, 0.2706, 0.4615], ["O", "4b", 0.3471, 0.2528, 0.9653]], "relaxed_in": "r²SCAN", "starting_structure": "a calculated one from the Materials Project"}, "ground_state": {"method": "r²SCAN", "program": "dft", "energy_above_hull_meV_per_atom": 21, "magnetic_order": "none"}, "notes_on_the_results": {"notes": ["Without the coupling, neither edge is a threefold level that lies clear of the other bands, so no split-off energy is given.", "Spins at the valence edge: the band's two branches lie within 1 meV of each other. The edge lies 0.180 Å⁻¹ from the zone-boundary point k = (0.5, 0.5, −0.5), where time reversal makes them meet, and 1.3 meV higher than the band there. That is more than the splitting, so the edge has been moved by something else, and no linear coefficient describes it.", "Spins at the conduction edge: the band's two branches lie within 1 meV of each other. Near Γ they have no splitting that is linear in k, or one with a coefficient under 0.05 eV Å."]}, "run_times": {"this_property": ["r²SCAN+SOC single point with band energies (41 atoms, 24 k-points, with a search for the band edges over many further k-points): 19 min on 16 vCPUs (AMD EPYC)."]}}